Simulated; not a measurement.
{"formula": "C13H11ClF2N2O3", "space_group": "P-1", "property": "relaxed structure and formation energy", "method": {"name": "r²SCAN+rVV10", "program": "dft", "known_error": "On molecular and organic crystals with hydrogen in our tests, none with a Hubbard U, it put 14 formation energies 0.1 eV per atom below their measured enthalpies, and made volumes 5% too small, on average. Its competing phases and elements may have used any of our builds. Put on one zero, their energies agreed within 0.13 meV per atom in nine of ten, but about one magnetic run in fifty ended in another state."}, "notes": ["The hull is built from a list of measured and predicted phases of these elements, in the same method. Most of those were relaxed by a learned potential and then loosely by DFT, which in a few left the potential's cell as it was.", "The formation energy leaves out zero-point energy, which matters with so much hydrogen.", "The cohesive energy is relative to free atoms, and not to free molecules.", "An organic compound can lie far above the hull and still keep, since its bonds change only over high barriers.", "The groups are judged by their atoms' distances, and leave out bonds to metals.", "A label such as C1 counts that element's sites, in the structure's order.", "The formation energy is relative to graphite, H₂ molecules, O₂ molecules, N₂ molecules, Cl₂ molecules and F₂ molecules.", "Our list of phases has no other structure of this formula, so none was compared.", "In a crystal of molecules, the gap in r²SCAN+rVV10 was typically 35 to 45% narrower than by G₀W₀ in our tests."], "structure": {"cell": {"a": 6.046, "b": 8.402, "c": 13.112, "alpha": 91.31, "beta": 99.81, "gamma": 105.03}, "sites": [["C", "2i", 0.0194, 0.2701, 0.0664], ["C", "2i", 0.0417, 0.2409, 0.5486], ["C", "2i", 0.0538, 0.4703, 0.8276], ["C", "2i", 0.1524, 0.4818, 0.1909], ["C", "2i", 0.1164, 0.3257, 0.4554], ["C", "2i", 0.1954, 0.6939, 0.9593], ["C", "2i", 0.2309, 0.5607, 0.9043], ["C", "2i", 0.3103, 0.0978, 0.854], ["C", "2i", 0.377, 0.7915, 0.0397], ["C", "2i", 0.3854, 0.2019, 0.3948], ["C", "2i", 0.4129, 0.0603, 0.3256], ["C", "2i", 0.4679, 0.0157, 0.8369], ["C", "2i", 0.4664, 0.8784, 0.7645], ["H", "2i", -0.0254, 0.3646, 0.4091], ["H", "2i", 0.0569, 0.1692, 0.0257], ["H", "2i", 0.1062, 0.8665, 0.4754], ["H", "2i", -0.015, 0.3255, 0.5961], ["H", "2i", 0.0737, 0.3656, 0.784], ["H", "2i", 0.1318, 0.0753, 0.8151], ["H", "2i", 0.1834, 0.2021, 0.5953], ["H", "2i", 0.27, 0.4299, 0.4752], ["H", "2i", 0.2871, 0.8112, 0.7318], ["H", "2i", 0.3949, 0.5287, 0.9212], ["H", "2i", 0.4459, 0.2081, 0.1958], ["O", "2i", 0.1658, 0.2052, 0.3858], ["O", "2i", 0.3294, 0.914, 0.0946], ["O", "2i", 0.4461, 0.705, 0.5522], ["N", "2i", 0.1903, 0.3565, 0.1404], ["N", "2i", 0.4108, 0.22, 0.9325], ["Cl", "2i", 0.3802, 0.5917, 0.2862], ["F", "2i", 0.2019, 0.9515, 0.2889], ["F", "2i", 0.4597, 0.025, 0.6125]], "relaxed_in": "r²SCAN+rVV10", "before_relaxation": {"source": "a measured one from the Crystallography Open Database", "space_group": "P-1", "cell": {"a": 6.173, "b": 8.509, "c": 14.077, "alpha": 92.46, "beta": 99.12, "gamma": 104.26}, "sites": [["C", "2i", 0.0046, 0.2656, 0.053], ["C", "2i", 0.0881, 0.2579, 0.5543], ["C", "2i", 0.0926, 0.4967, 0.8407], ["C", "2i", 0.1135, 0.464, 0.1757], ["C", "2i", 0.1408, 0.326, 0.4658], ["C", "2i", 0.2086, 0.7077, 0.9703], ["C", "2i", 0.2544, 0.5834, 0.9148], ["C", "2i", 0.3278, 0.0935, 0.8485], ["C", "2i", 0.3767, 0.8006, 0.0481], ["C", "2i", 0.3862, 0.2018, 0.3921], ["C", "2i", 0.3962, 0.0622, 0.321], ["C", "2i", 0.4831, 0.0157, 0.8311], ["C", "2i", 0.4875, 0.881, 0.7617], ["H", "2i", 0.0154, 0.3656, 0.4344], ["H", "2i", 0.039, 0.1852, 0.0156], ["H", "2i", 0.0396, 0.8355, 0.4606], ["H", "2i", 0.052, 0.3379, 0.5949], ["H", "2i", 0.1204, 0.4141, 0.8028], ["H", "2i", 0.1805, 0.0712, 0.8142], ["H", "2i", 0.2168, 0.226, 0.5873], ["H", "2i", 0.2747, 0.4169, 0.4801], ["H", "2i", 0.3328, 0.8199, 0.7364], ["H", "2i", 0.3948, 0.5597, 0.9283], ["H", "2i", 0.4354, 0.1921, 0.2043], ["O", "2i", 0.1817, 0.2, 0.4016], ["O", "2i", 0.3234, 0.9183, 0.1012], ["O", "2i", 0.4458, 0.7006, 0.5713], ["N", "2i", 0.1646, 0.3474, 0.1255], ["N", "2i", 0.4155, 0.2099, 0.9238], ["Cl", "2i", 0.3248, 0.571, 0.2675], ["F", "2i", 0.1877, 0.9646, 0.2882], ["F", "2i", 0.4927, 0.0335, 0.6267]]}}, "values": {"formation_energy_eV_per_atom": -0.345, "energy_above_hull_meV_per_atom": 314, "cohesive_energy_eV_per_atom": 4.94, "band_gap_eV": 2.85, "gap_is_direct": false, "least_direct_gap_eV": 2.86, "density_g_per_cm3": 1.66, "volume_Å3_per_atom": 9.88, "magnetic_order": "none", "covalent_groups_of_non_metals_per_formula_unit": {"C13H11ClF2N2O3": 1}, "dimensions_of_bonding": 0, "is_polar": false, "nearest_neighbours_Å": {"C–H": 1.08, "C–O": 1.21, "C–N": 1.3, "C–C": 1.36, "C–F": 1.36, "C–Cl": 1.74}, "neighbours": {"C1 and C8": "1 H at 1.08 Å, 1 N at 1.33 to 1.38 Å and 1 C at 1.36 to 1.40 Å (N–C–C 110 to 123°)", "C2": "3 H at 1.09 Å and 1 C at 1.51 Å", "C3 and C7": "1 H at 1.08 Å and 2 C at 1.38 to 1.40 Å (C–C–C 117 to 119°)", "C4": "1 N at 1.32 Å, 1 C at 1.39 Å (N–C–C 125°) and 1 Cl at 1.74 Å", "C5": "2 H at 1.09 Å (110° apart), 1 O at 1.47 Å and 1 C at 1.51 Å (O–C–C 109°)", "C6": "3 C (2 at 1.40 and 1 at 1.44 Å)", "C9": "1 N at 1.30 Å, 1 O at 1.36 Å and 1 C at 1.44 Å", "C10": "2 O at 1.21 and 1.32 Å (128° apart) and 1 C at 1.54 Å", "C11": "2 F at 1.36 and 1.37 Å (106° apart) and 2 C at 1.52 and 1.54 Å", "C12": "2 C at 1.36 and 1.47 Å and 1 O at 1.37 Å", "C13": "2 H at 1.09 and 1.10 Å (109° apart) and 2 C at 1.47 and 1.52 Å (C–C–C 112°)", "H1, H2, H3, H4, H5, H6, H7, H8, H9, H10 and H11": "1 C at 1.08 to 1.10 Å", "O1 and O2": "2 C at 1.32 to 1.47 Å (105 to 117° apart)", "O3": "1 C at 1.21 Å", "N1 and N2": "2 C at 1.30 to 1.38 Å (105 to 118° apart)", "Cl": "1 C at 1.74 Å", "F1 and F2": "1 C at 1.36 to 1.37 Å"}, "lowest_mixture_of_other_formulas": [{"formula": "C", "share_of_atoms": 0.375}, {"formula": "NH4Cl", "space_group": "P-43m", "share_of_atoms": 0.188, "formation_energy_eV_per_atom": -0.706, "structure_is_from": "the Materials Project"}, {"formula": "NH4HF2", "space_group": "Pmna", "share_of_atoms": 0.167, "formation_energy_eV_per_atom": -1.183, "structure_is_from": "the Materials Project"}, {"formula": "(H3O)F", "space_group": "Pnma", "share_of_atoms": 0.104, "formation_energy_eV_per_atom": -1.363, "structure_is_from": "the Materials Project"}, {"formula": "NH4HCO3", "space_group": "Pccn", "share_of_atoms": 0.104, "formation_energy_eV_per_atom": -0.965, "structure_is_from": "the Materials Project"}, {"formula": "CO2", "space_group": "Pa-3", "share_of_atoms": 0.062, "formation_energy_eV_per_atom": -1.384, "structure_is_from": "the Materials Project"}], "energy_above_that_mixture_meV_per_atom": 314}, "measured": ["Measured at an unlisted temperature: a = 6.173 Å, b = 8.509 Å, c = 14.077 Å, α = 92.46°, β = 99.12° and γ = 104.26° (Ma et al., The Journal of organic chemistry, 2018; COD 4035771). The relaxed volume is 10.3% smaller. In the measured cell, the relaxed fractional coordinates put the farthest atom 0.48 Å from its measured place. One C atom's 2 nearest O in the measured crystal lie at a mean of 1.24 Å, and in the relaxed one the same atoms lie at a mean of 1.26 Å. Either the calculation or the measurement may be at fault, since published coordinates are often much less sure than the cell."], "notes_on_the_results": {"notes": ["DFT reaches this structure both by itself and after a learned potential has taken the relaxation's first steps. No distortion of lower symmetry was looked for, except any that an order of spins or orbitals brings, so the crystal may be unstable against one.", "Its volume ends 10% smaller and its cell's c ends 7% shorter than in the measured structure from which it began. The calculation leaves out thermal and zero-point expansion.", "The strongest bonds, judged by their lengths, form separate C₁₃H₁₁O₃N₂ClF₂ groups, and the shortest contact between those is H–F at 2.19 Å. Between atoms other than H it is C–F at 3.05 Å.", "No moments survive from a start with parallel spins.", "The band gap is indirect, from the zone-boundary point k = (0.5, −0.5, 0) to a point near k = (−0.28, 0.25, 0.5). The least direct gap lies at a point near k = (0.35, −0.32, 0.02). Here k is in the reciprocal axes of the conventional cell."]}, "run_times": {"relaxation_and_ground_state": ["The learned potential PET-MAD, first guess at the structure, which DFT may not use (64 atoms): 40 s on 4 vCPUs (Intel Xeon).", "r²SCAN+rVV10 single point, 2 runs (64 atoms, 16 k-points, spin-polarised): 14 to 15 s each on 16 vCPUs (AMD EPYC).", "r²SCAN+rVV10 relaxation, 5 runs (64 atoms): from 14 s (18 k-points, 2 steps) to 51 s (16 k-points, 17 steps) on 16 vCPUs (AMD EPYC), summing to 2.6 min.", "r²SCAN+rVV10 single point with band energies, 2 runs (64 atoms, 18 k-points): 19 s (bands at 56 k-points) and 23 s (bands at 54 k-points) on 16 vCPUs (AMD EPYC).", "Together these used 63 vCPU-minutes."]}}